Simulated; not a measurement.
{"formula": "Cs2AgCl7", "space_group": "I4/mmm", "property": "band gap under pressure", "method": {"name": "r²SCAN+rVV10, from cells of slightly less and more volume with the shape and atoms relaxed, at 0 K", "program": "dft", "known_error": "In our tests of r²SCAN on nine mostly stiff crystals without moments, the gap's dE/d ln V was on average 1.0 eV from the measured one and its dE/dP 7 meV per GPa, though a soft crystal's error per GPa can be many times that."}, "notes": ["The remaining notes are on the crystal's structure and ground state.", "DFT overbinds the Cl₃⁻ ion. In our test of the free ion, Cl⁻ and Cl₂ bind by 1.07 eV in CCSD(T), but by 1.50 in r²SCAN and 1.29 in HSE06. So a crystal that holds it can seem more stable than it is, by about that difference for each ion. In our tests on three salts of Br₃⁻ and I₃⁻, which are measured from the solid halogens, r²SCAN and HSE06 differed by under 0.1 eV, against 0.6 to 0.7 for those of F₃⁻.", "r²SCAN+rVV10 puts Cu's and Ag's filled d levels too high, so such a compound's gap is typically 1 to 2 eV too narrow, and can close."], "caution": "Some of these results are doubtful; see the notes after them.", "values": {"gap_slope_with_pressure_meV_per_GPa": null, "gap_slope_with_log_volume_eV": null, "least_direct_gap_slope_with_log_volume_eV": 0.6, "hydrostatic_bulk_modulus_GPa": 18.7}, "structure": {"cell": {"a": 7.58, "c": 10.374}, "sites": [["Cs", "4d", 0, 0.5, 0.25], ["Ag", "2a", 0, 0, 0], ["Cl", "2b", 0, 0, 0.5], ["Cl", "4e", 0, 0, 0.2797], ["Cl", "8h", 0.217, 0.217, 0]], "relaxed_in": "r²SCAN+rVV10", "starting_structure": "a calculated one from the Alexandria database"}, "ground_state": {"method": "r²SCAN+rVV10", "program": "dft", "energy_above_hull_meV_per_atom": 12, "band_gap_eV": 1.03, "magnetic_order": "none"}, "notes_on_the_results": {"notes": ["With 2% less and more volume (steps of 0.02 in ln V), and the shape and atoms relaxed, the pressure changes by +0.40 and −0.35 GPa, which is a bulk modulus of 18.7 GPa. Each 1% of volume changes a by 0.33% and c by 0.34%.", "The r²SCAN+rVV10 gap changes by −40 meV when squeezed and by +27 meV when stretched. Those make no single slope, as the top of the valence bands moves to another k-point when stretched. The squeezed side alone gives a dE/d ln V of 1.98 eV and the stretched side 1.36, and neither counts as a result.", "The least direct gap changes by −14 meV when squeezed and by +10 meV when stretched, so its dE/d ln V is 0.60 eV and its dE/dP is −31.9 meV per GPa.", "A slope of under 1 eV in the volume is within the method's error, so even its sign is unsure.", "The remaining notes are on the crystal's structure and ground state.", "The crystal's relaxation moved far from the starting structure.", "The crystal's relaxation began in space group C2/m with 10 atoms in the primitive cell, and ended within 0.03 Å of the higher symmetry of space group I4/mmm."]}, "run_times": {"this_property": ["r²SCAN+rVV10 relaxation in a fixed cell, 7 runs (10 atoms, 5×5×5 k-mesh): from 7 s to 24 s (both of those: 1 step) on 16 vCPUs (Intel Xeon), summing to 95 s.", "r²SCAN+rVV10 single point with band energies, 3 runs (10 atoms, 3×3×3 k-mesh, bands at 28 k-points): 15 s each on 4 vCPUs (Intel Xeon), summing to 45 s.", "Together these used 28 vCPU-minutes."]}}